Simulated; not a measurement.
{"formula": "Ba8Au2P", "space_group": "C2/m", "property": "plasma frequency and Fermi velocity", "method": {"name": "r²SCAN", "program": "The DFT code and BoltzTraP2 26.3.1", "known_error": "In our tests on 28 metals, its plasma frequencies missed the measured ones by 13% in the median and were mostly too high, most of all in the magnets Fe and FeSn, at 1.7 and 2.6 times the measured."}, "notes": ["BoltzTraP2 interpolated the bands from 826 irreducible k-points. The sums over the Fermi surface are at 300 K, without spin–orbit coupling. The plasma frequency is Drude's, unscreened. All electrons are taken to have one mean free path λ, which isn't calculated. Correlations that make electrons heavier are left out.", "These are the figures of the magnetic order that is given, and can change much with that order."], "caution": "The crystal's structure or ground state is in some doubt; see the notes after the results.", "values": {"plasma_frequency_eV": 1.17, "rms_fermi_velocity_1e5_m_per_s": 2.0, "resistivity_times_mean_free_path_1e-16_ohm_m2": 76.6, "lowest_plasma_frequency_eV": 1.07, "highest_plasma_frequency_eV": 1.26, "resistivity_times_mean_free_path_along_best_axis_1e-16_ohm_m2": 68.6, "resistivity_times_mean_free_path_along_worst_axis_1e-16_ohm_m2": 89.6, "spin_polarisation_of_current_percent": -14}, "structure": {"cell": {"a": 13.951, "b": 10.352, "c": 8.027, "beta": 107.23}, "sites": [["Ba", "4i", 0.1428, 0, 0.7666], ["Ba", "4i", 0.4287, 0, 0.2441], ["Ba", "8j", 0.1402, 0.2035, 0.2565], ["Au", "4i", 0.312, 0, 0.5387], ["P", "2a", 0, 0, 0]], "relaxed_in": "r²SCAN", "starting_structure": "a calculated one from the Alexandria database"}, "ground_state": {"method": "r²SCAN", "program": "dft", "energy_above_hull_meV_per_atom": 54, "magnetic_order": "ferromagnetic", "kind_of_order_is_decided_in_this_method": false}, "notes_on_the_results": {"notes": ["The plasma frequency is 1.26 eV along b, 1.19 at 22° from [10−1] and 1.07 at 10° from [101], with a root mean square of 1.17.", "The resistivity times λ is 68.6 × 10⁻¹⁶ Ω m² along b, 74.6 at 15° from [10−1] and 89.6 at 17° from [101], with a harmonic mean of 76.6.", "The mean plasma frequency is 0.77 eV for the majority spin and 0.89 eV for the minority spin, which add in squares. In these sums the two spins have 0.39 and 0.27 states per eV and atom, with root-mean-square velocities of 1.71 and 2.37 × 10⁵ m/s. With one relaxation time, the current's spin polarisation is 14%, in favour of the minority spin.", "The remaining notes are on the crystal's structure and ground state.", "The magnetic order is undecided, since the lowest states are too close to rank with confidence. DFT often gives a metal weak moments that the real one lacks, so this one's may not be real."]}, "run_times": {"this_property": ["r²SCAN single point with band energies, 8 runs (11 atoms, 175 k-points, spin-polarised): from 64 s (bands at 44 k-points) to 2.1 min (bands at 320 k-points) on 16 vCPUs (AMD EPYC), summing to 14 min.", "BoltzTraP2, band interpolation and Boltzmann transport, 4 runs (11 atoms): from 4 s (15 bands, 44 irreducible k-points) to 6 s (16 bands, 826 irreducible k-points) on 4 vCPUs (AMD EPYC), summing to 19 s.", "Together these used 3.7 vCPU-hours."]}}